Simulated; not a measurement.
{"formula": "Ba2PaWO6", "space_group": "Fm-3m", "property": "magnetic ground state among collinear orders", "method": {"name": "r²SCAN+U (U = 3 eV on W)", "program": "dft", "known_error": "On oxides and halides with a U in our tests, it told rightly whether a magnet has a net moment or is an antiferromagnet in 158 of 184, missed measured ordered moments by 0.3 μB on average, and gave an order to 10 of 11 that really have none."}, "notes": ["The moments are spins alone, and a site's is that within a sphere whose radius is about 0.4 of its atom's shortest bond. That holds only a third to three quarters of a 4d or 5d ion's spin.", "The values with spin–orbit coupling rest on a further run, with no atom moved and the spins started along c. All the others leave it out.", "Few compounds of Pa have been made, so a missing competing phase is likelier than usual.", "The gap in r²SCAN+U may be too narrow, but a U on Mo or W can also open a gap in a crystal that is really a metal.", "The magnetic orders were compared without spin–orbit coupling, which is strong on W, and can change which is lowest."], "caution": "Some of these results are doubtful; see the notes after them.", "structure": {"cell": {"a": 8.565}, "sites": [["Ba", "8c", 0.25, 0.25, 0.25], ["Pa", "4a", 0, 0, 0], ["W", "4b", 0.5, 0.5, 0.5], ["O", "24e", 0.2532, 0, 0]], "relaxed_in": "r²SCAN+U (U = 3 eV on W)", "starting_structure": "a calculated one from the Alexandria database"}, "values": {"magnetic_order": "antiferromagnetic", "kind_of_order_is_decided_in_this_method": true, "net_moment_μB_per_formula_unit": 0.0, "site_moments_μB": {"Pa": [0.04, -0.04], "W": [1.4, -1.4]}, "with_spin_orbit": {"sizes_of_spin_moments_μB": {"W": 1.38}}, "without_it_on_the_same_k_points": {"sizes_of_spin_moments_μB": {"W": 1.4}}, "list_of_orders": [{"order": "the ground state's order (spins opposed in 2/3 of the W–W pairs at 6.06 Å)", "energy_meV_per_magnetic_atom": -32}, {"order": "spins opposed in half of the W–W pairs at 6.06 Å", "energy_meV_per_magnetic_atom": -23}, {"order": "parallel spins", "energy_meV_per_magnetic_atom": 0}, {"order": "no moments", "energy_meV_per_magnetic_atom": 2305}]}, "ground_state": {"method": "r²SCAN+U", "program": "dft", "energy_above_hull_meV_per_atom": 78}, "notes_on_the_results": {"notes": ["By their coarse meshes of k-points, the list's energies can be several meV off.", "The lowest calculated mixture of competing phases rests on the fitted energy of W, with which that metal's compounds are usually off by 0.1 eV for each of its atoms, and seldom by over 0.3. Alloys and other metal-rich compounds of W are left out in r²SCAN+U, and one of them might lower the mixture.", "Spins are opposed in 2/3 of the W–W pairs at 6.06 Å and in none at 8.56 Å. The spins form alternating (100) layers, 4.3 Å apart. With its spins parallel, the net moment is 3.00 μB per formula unit, which counts the spin outside the spheres too.", "This is the lowest state found from four collinear starts. The list's distances and energies, per W, are from rougher runs with fewer k-points, on the structure relaxed from parallel spins. With the full k-points, and relaxed only where that promised a gain, this state lies 32 meV per W below parallel spins. Relaxing this order promised next to no gain, so its structure is the one to which the parallel start relaxed. In the list, the state at +2305 is a metal."]}}